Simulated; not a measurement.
{"formula": "Ca3Cu6P5", "space_group": "Pmmn", "property": "electric field gradients and quadrupole couplings", "method": {"name": "r²SCAN", "program": "dft", "known_error": "In our tests on 74 crystals, 83 quadrupole couplings of various elements lay typically 10% from the measured ones, and within 25% four times in five, though small ones can be far off."}, "notes": ["The gradients are for atoms at rest. Vzz is the tensor's principal value of largest size. A coupling is the size of eQVzz/h, for the isotope's tabulated quadrupole moment Q (Stone, IAEA, INDC(NDS)-0833, 2021). A site's number counts its element's sites in the structure's order."], "caution": "Some of these results are doubtful; see the notes after them.", "values": {"sites": {"Ca1": {"Vzz_1e21_V_per_m2": -0.32, "asymmetry": 0.4, "isotope": "43Ca", "quadrupole_coupling_size_MHz": 0.312, "highest_NQR_line_MHz": 0.066}, "Ca2": {"Vzz_1e21_V_per_m2": -0.97, "asymmetry": 0.96, "isotope": "43Ca", "quadrupole_coupling_size_MHz": 0.958, "highest_NQR_line_MHz": 0.185}, "Cu1": {"Vzz_1e21_V_per_m2": 5.24, "asymmetry": 0.18, "Vzz_axis": "along c", "isotope": "63Cu", "quadrupole_coupling_size_MHz": 27.9, "highest_NQR_line_MHz": 14.0}, "Cu2": {"Vzz_1e21_V_per_m2": -1.92, "asymmetry": 0.09, "Vzz_axis": "along a", "isotope": "63Cu", "quadrupole_coupling_size_MHz": 10.2, "highest_NQR_line_MHz": 5.12}, "Cu3": {"Vzz_1e21_V_per_m2": -0.85, "asymmetry": 0.73, "Vzz_axis": "at 15° to its shortest bond (to P)", "isotope": "63Cu", "quadrupole_coupling_size_MHz": 4.5, "highest_NQR_line_MHz": 2.44}, "Cu4": {"Vzz_1e21_V_per_m2": -2.89, "asymmetry": 0.34, "Vzz_axis": "along c (towards a neighbouring P)", "isotope": "63Cu", "quadrupole_coupling_size_MHz": 15.4, "highest_NQR_line_MHz": 7.84}, "P1": {"Vzz_1e21_V_per_m2": -1.88, "asymmetry": 0.23}, "P2": {"Vzz_1e21_V_per_m2": -6.41, "asymmetry": 0.63}, "P3": {"Vzz_1e21_V_per_m2": 1.1, "asymmetry": 0.4}}}, "structure": {"origin_choice": 2, "cell": {"a": 3.827, "b": 11.735, "c": 9.919}, "sites": [["Ca", "2a", 0.25, 0.25, 0.2481], ["Ca", "4e", 0.25, 0.5921, 0.2486], ["Cu", "2b", 0.25, 0.75, 0.4962], ["Cu", "2b", 0.25, 0.75, 0.9872], ["Cu", "4e", 0.25, 0.0812, 0.006], ["Cu", "4e", 0.25, 0.5654, 0.6159], ["P", "2a", 0.25, 0.25, 0.8765], ["P", "4e", 0.25, 0.1201, 0.5122], ["P", "4e", 0.25, 0.5792, 0.8522]], "relaxed_in": "r²SCAN", "starting_structure": "a calculated one from the Alexandria database"}, "ground_state": {"method": "r²SCAN", "program": "dft", "energy_above_hull_meV_per_atom": 36, "magnetic_order": "none"}, "notes_on_the_results": {"notes": ["At Cu3, a coarser mesh of k-points changes the gradient by 6%.", "By Löwdin's projections, Cu1's d orbitals hold 9.70 electrons, and dxy + dx²−y² − (dxz + dyz)/2 − dz² is −0.11, with z along the axis of Vzz; Cu2's d orbitals hold 9.70 electrons, and dxy + dx²−y² − (dxz + dyz)/2 − dz² is −0.01, with z along the axis of Vzz; Cu4's d orbitals hold 9.70 electrons, and dxy + dx²−y² − (dxz + dyz)/2 − dz² is 0.00, with z along the axis of Vzz. These counts move charge from anions to cations, so they compare only between sites with like neighbours, and to about 0.03 electron. A positive imbalance makes Vzz more positive, but uneven p orbitals, which aren't counted, often outweigh it.", "At Ca1, Ca2, P1, P2 and P3, a coarser mesh of k-points may change the gradient by up to a quarter, or by 0.04 × 10²¹ V/m² where it is small.", "Where the asymmetry is near 1, Vzz's sign and axis say little."]}, "run_times": {"this_property": ["r²SCAN single point with electric field gradients, 2 runs (28 atoms): 42 s (126 k-points) and 71 s (240 k-points) on 16 vCPUs (Intel Xeon).", "r²SCAN single point (28 atoms, 216 k-points): 78 s on 16 vCPUs (Intel Xeon).", "Together these used 51 vCPU-minutes."]}}